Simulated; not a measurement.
{"formula": "C14H10BrF3O4", "space_group": "P-1", "property": "effective masses", "method": {"name": "r²SCAN+rVV10 without spin–orbit coupling or phonons, as the bare bands' conductivity masses, averaged over each edge's carriers at 300 K", "program": "The DFT code and BoltzTraP2 26.3.1"}, "notes": ["A carrier's mass is the harmonic mean over directions.", "The distance to the next band is the least at one k-point, among the states within 0.1 eV of the edge.", "A density-of-states mass gives the effective density of states at 300 K, and can lie under the conductivity mass where a band isn't parabolic.", "Values are capped at 50 mₑ. A heavier mass is only rough, and the interpolation's noise can make it far too light.", "Coordinates of k are in the reciprocal axes of the conventional cell.", "The remaining notes are on the crystal's structure and ground state.", "In a crystal of molecules, the gap in r²SCAN+rVV10 was typically 35 to 45% narrower than by G₀W₀ in our tests."], "structure": {"cell": {"a": 6.015, "b": 10.761, "c": 10.837, "alpha": 101.81, "beta": 92.75, "gamma": 105.39}, "sites": [["C", "2i", 0.001, 0.1168, 0.271], ["C", "2i", 0.0303, 0.7419, 0.8854], ["C", "2i", 0.0424, 0.3003, 0.0076], ["C", "2i", 0.0564, 0.164, 0.1586], ["C", "2i", 0.0876, 0.0223, 0.3026], ["C", "2i", 0.1442, 0.8206, 0.6402], ["C", "2i", 0.204, 0.2485, 0.9435], ["C", "2i", 0.2143, 0.1119, 0.0879], ["C", "2i", 0.2109, 0.5897, 0.3161], ["C", "2i", 0.2432, 0.9674, 0.2262], ["C", "2i", 0.292, 0.1543, 0.9812], ["C", "2i", 0.3866, 0.2689, 0.5916], ["C", "2i", 0.4667, 0.6221, 0.3019], ["C", "2i", 0.4881, 0.3572, 0.8303], ["H", "2i", -0.026, 0.3713, 0.9726], ["H", "2i", 0.049, 0.9856, 0.387], ["H", "2i", 0.1561, 0.7014, 0.8357], ["H", "2i", 0.111, 0.511, 0.2382], ["H", "2i", 0.1552, 0.6784, 0.3156], ["H", "2i", 0.1786, 0.5605, 0.4055], ["H", "2i", 0.2025, 0.2527, 0.6009], ["H", "2i", 0.4162, 0.1144, 0.9291], ["H", "2i", 0.4224, 0.2949, 0.501], ["H", "2i", 0.4339, 0.178, 0.5943], ["O", "2i", 0.2643, 0.286, 0.832], ["O", "2i", 0.2984, 0.016, 0.1203], ["O", "2i", 0.3329, 0.8847, 0.248], ["O", "2i", 0.3726, 0.6019, 0.0776], ["Br", "2i", 0.4329, 0.5426, 0.6973], ["F", "2i", 0.0347, 0.6921, 0.5924], ["F", "2i", 0.1895, 0.8786, 0.5421], ["F", "2i", 0.3507, 0.8261, 0.6986]], "relaxed_in": "r²SCAN+rVV10", "starting_structure": "a measured one from the Crystallography Open Database"}, "values": {"electron_mass_mₑ": 25, "electron_masses_by_direction_mₑ": {"along a": 10, "at 4° from c": "over 50", "at 3° from the normal to the ac plane": "over 50"}, "electron_density_of_states_mass_mₑ": 11, "effective_density_of_conduction_states_at_300_K_per_cm3": 8.9e+20, "conduction_bottom_at": "zone-boundary point k = (0.5, 0, 0)", "distance_to_the_next_conduction_band_eV": 0.13, "hole_mass_mₑ": 16, "hole_masses_by_direction_mₑ": {"at 13° from [110]": 9.2, "at 20° from [1−10]": 20, "at 5° from the normal to the ab plane": 35}, "hole_density_of_states_mass_mₑ": 8.8, "effective_density_of_valence_states_at_300_K_per_cm3": 6.6e+20, "valence_top_at": "zone-boundary point k = (0.5, 0, −0.5)", "distance_to_the_next_valence_band_eV": 0.08}, "ground_state": {"method": "r²SCAN+rVV10", "program": "dft", "energy_above_hull_meV_per_atom": 256, "magnetic_order": "none"}, "notes_on_the_results": {"notes": ["Electrons, whose edge lies at the zone-boundary point k = (0.5, 0, 0): 10.1 mₑ along a, 63 at 4° from c and 190 at 3° from the normal to the ac plane, with a harmonic mean of 24.9. Their density-of-states mass, with all bands and valleys, is 10.8 mₑ. At the edge's own wavevector, the next band lies 0.21 eV higher. Among the states within 0.1 eV of the edge, that vertical distance falls to about 0.13 eV.", "The remaining notes are on the crystal's structure and ground state.", "Its volume ends 8% smaller than in the measured structure from which it began. The calculation leaves out thermal and zero-point expansion."], "on_the_method": {"known_error": "We have no test on crystals of molecules or on bands as narrow as its electrons' and holes', whose masses depend strongly on the functional, and whose real carriers often hop as small polarons."}}, "run_times": {"this_property": ["r²SCAN+rVV10 single point with band energies, 5 runs (64 atoms, 16 k-points): from 18 s (bands at 1 k-point) to 3.7 min (bands at 320 k-points) on 16 vCPUs (Intel Xeon), summing to 8.7 min.", "BoltzTraP2, band interpolation and Boltzmann transport (64 atoms, 7 bands, 177 irreducible k-points): 4 s on 4 vCPUs (Intel Xeon).", "Together these used 2.3 vCPU-hours."]}}